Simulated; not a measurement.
{"formula": "Yb2IrIn8", "space_group": "P4/mmm", "property": "phonon spectrum", "method": {"name": "harmonic phonons by finite displacements in r²SCAN", "program": "The DFT code for the forces and phonopy 4.13 for the interpolation, with our own scripts for the force constants and sums", "known_error": "In our tests on crystals that r²SCAN makes metals without moments, the entropy at 298 K was typically 2% from the measured one and at worst 13% too low (13 crystals), the highest optical frequency at Γ, without any longitudinal shift, typically 4% and at worst 14% (14), and the zone's boundary wasn't tested."}, "notes": ["The force constants are from frozen waves at 8 distinct wavevectors, on a superlattice that is at least 13 Å across.", "The electrons are smeared by 0.15 eV, which weakens any anomaly that comes from the Fermi surface.", "The sums over the modes are given whether or not the crystal survives to each temperature, and leave out anharmonicity, thermal expansion and the electrons' part.", "The k-points can move a metal's low modes far: in our tests a denser mesh raised one by half in one metal, and made a large imaginary one real in another.", "An instability that the Fermi surface causes between the calculated wavevectors could be missed, as could a weak one to a uniform strain.", "The Debye temperature is that of a Debye spectrum with the same mean frequency, and can lie far from the usual one, which rests on the sound waves.", "The dispersion's lines are in the reciprocal axes of the conventional cell, and run from Γ up to the wave that doubles the primitive cell. A point with * is interpolated, which is least sure for the lowest branches, and can make a real mode imaginary.", "The values leave out spin–orbit coupling.", "The remaining notes are on the crystal's structure and ground state.", "r²SCAN binds trivalent Yb too weakly, by about 0.6 eV for each Yb atom beyond its usual error, and divalent YbCl₂ by 0.4, in our tests against measurement. It also puts Yb's filled 4f levels too high, which narrows the gap of a compound of divalent Yb or closes it."], "structure": {"cell": {"a": 4.617, "c": 12.083}, "sites": [["Yb", "2g", 0, 0, 0.3077], ["Ir", "1a", 0, 0, 0], ["In", "2e", 0, 0.5, 0.5], ["In", "2h", 0.5, 0.5, 0.3079], ["In", "4i", 0, 0.5, 0.124]], "relaxed_in": "r²SCAN", "starting_structure": "a calculated one from the Materials Project"}, "values": {"has_imaginary_modes": false, "highest_frequency_cm-1": 183, "optical_frequencies_at_gamma_cm-1": [51, 51, 51, 51, 75, 81, 81, 81, 81, 82, 86, 88, 88, 90, 91, 96, 104, 104, 115, 115, 120, 125, 125, 137, 143, 151, 151, 164, 176, 176], "frequencies_at_zone_boundary_cm-1": {"Z": [26, 26, 29, 29, 40, 49, 67, 67, 73, 73, 82, 82, 88, 88, 91, 91, 93, 93, 97, 97, 99, 119, 121, 121, 122, 122, 138, 143, 151, 151, 164, 176, 176], "A": [34, 40, 47, 48, 56, 66, 66, 70, 70, 74, 80, 84, 84, 85, 86, 89, 89, 105, 105, 108, 118, 123, 124, 126, 128, 128, 129, 130, 130, 166, 166, 179, 183], "M": [36, 41, 42, 51, 57, 63, 63, 65, 71, 71, 74, 77, 80, 80, 95, 95, 95, 103, 103, 113, 118, 119, 123, 123, 126, 126, 129, 134, 134, 166, 166, 180, 183], "R": [54, 55, 60, 65, 65, 67, 67, 73, 74, 79, 80, 82, 88, 91, 96, 97, 101, 104, 105, 106, 107, 110, 113, 114, 116, 116, 122, 146, 152, 162, 163, 164, 173], "X": [55, 55, 62, 62, 64, 68, 70, 72, 73, 76, 83, 84, 86, 88, 92, 97, 100, 103, 107, 107, 109, 109, 112, 116, 117, 117, 123, 146, 151, 162, 163, 165, 173]}, "dispersion_cm-1": {"(ζ, 0, 0)": {"ζ = 0": [0, 0, 0, 51, 51, 51, 51, 75, 81, 81, 81, 81, 82, 86, 88, 88, 90, 91, 96, 104, 104, 115, 115, 120, 125, 125, 137, 143, 151, 151, 165, 176, 176], "ζ = 1/4*": [35, 35, 49, 55, 58, 61, 62, 77, 79, 81, 84, 84, 85, 86, 88, 88, 96, 98, 99, 100, 108, 109, 115, 119, 120, 121, 129, 148, 149, 157, 163, 172, 174], "ζ = 1/2": [55, 55, 62, 62, 64, 68, 70, 72, 73, 76, 83, 84, 86, 88, 92, 97, 100, 103, 107, 107, 109, 109, 112, 116, 117, 117, 123, 146, 151, 162, 163, 165, 173]}, "(ζ, ζ, 0)": {"ζ = 0": [0, 0, 0, 51, 51, 51, 51, 75, 81, 81, 81, 81, 82, 86, 88, 88, 90, 91, 96, 104, 104, 115, 115, 120, 125, 125, 137, 143, 151, 151, 165, 176, 176], "ζ = 1/4": [45, 48, 54, 54, 58, 58, 71, 73, 74, 79, 81, 85, 88, 89, 89, 90, 93, 96, 97, 106, 108, 116, 116, 119, 121, 125, 125, 138, 148, 162, 165, 169, 179], "ζ = 1/2": [36, 41, 42, 51, 57, 63, 63, 65, 71, 71, 74, 77, 80, 80, 95, 95, 95, 103, 103, 113, 118, 119, 123, 123, 126, 126, 129, 134, 134, 166, 166, 180, 183]}, "(0, 0, ζ)": {"ζ = 0": [0, 0, 0, 51, 51, 51, 51, 75, 81, 81, 81, 81, 82, 86, 88, 88, 90, 91, 96, 104, 104, 115, 115, 120, 125, 125, 137, 143, 151, 151, 165, 176, 176], "ζ = 1/4*": [14, 14, 22, 40, 40, 61, 61, 64, 77, 77, 82, 82, 84, 88, 90, 90, 91, 94, 95, 101, 101, 117, 117, 120, 124, 124, 138, 143, 151, 151, 164, 176, 176], "ζ = 1/2": [26, 26, 29, 29, 40, 49, 67, 67, 73, 73, 82, 82, 88, 88, 91, 91, 93, 93, 97, 97, 99, 119, 121, 121, 122, 122, 138, 143, 151, 151, 164, 176, 176]}}, "density_of_states": {"bin_width_cm-1": 10, "percent_of_modes": [0, 0, 1, 1, 4, 7, 8, 10, 13, 9, 8, 11, 8, 2, 4, 1, 7, 4, 0]}, "mean_frequency_cm-1": 100, "mean_frequency_by_element_cm-1": {"Yb": 89, "Ir": 108, "In": 102}, "debye_temperature_of_the_mean_frequency_K": 193, "widest_gap_cm-1": 0, "zero_point_energy_meV_per_atom": 18.7, "vibrational_free_energy_meV_per_atom": {"50 K": 17, "100 K": 10, "200 K": -19, "298 K": -61, "600 K": -232, "1000 K": -518}, "vibrational_entropy_J_per_K_mol_atoms": {"50 K": 7.7, "100 K": 19.8, "200 K": 35.4, "298 K": 45.1, "600 K": 62.3, "1000 K": 75.0}, "isochoric_heat_capacity_J_per_K_mol_atoms": {"50 K": 13.4, "100 K": 20.8, "200 K": 23.8, "298 K": 24.4, "600 K": 24.8, "1000 K": 24.9}, "isochoric_specific_heat_at_298_K_J_per_g_K": 0.184, "mean_on_site_force_constant_N_per_m": {"Yb": 89, "Ir": 154, "In": 80}, "rms_displacement_along_one_axis_at_298_K_Å": {"Yb": 0.088, "Ir": 0.083, "In": 0.1}, "rms_displacement_along_one_axis_at_0_K_Å": {"Yb": 0.035, "Ir": 0.032, "In": 0.041}, "rms_displacement_by_axis_at_298_K_Å": {"Yb": {"c": 0.091, "perpendicular to c": 0.087}, "Ir": {"c": 0.096, "perpendicular to c": 0.075}, "In": {"c": 0.097, "perpendicular to c": 0.101}}}, "ground_state": {"method": "r²SCAN", "program": "dft", "energy_above_hull_meV_per_atom": 1, "magnetic_order": "none"}, "notes_on_the_results": {"notes": ["The zone's boundary is listed only where a wave doubles the cell. The softest mode there has 61% of its kinetic energy on In, 23% on Ir and 16% on Yb, and moves the atoms mostly perpendicular to c.", "The spectrum has no gap wider than 6 cm⁻¹.", "The remaining notes are on the crystal's structure and ground state.", "Spin–orbit coupling takes the ground state's density of states at the Fermi level from 0.37 to 0.51 per eV per atom."]}, "run_times": {"this_property": ["r²SCAN single point (11 atoms, 512 k-points): 51 s on 4 vCPUs (Intel Xeon).", "r²SCAN single point, 43 runs: from 53 s (11 atoms, 512 k-points) to 8.1 min (44 atoms, 128 k-points) on 16 vCPUs (Intel Xeon), summing to 2.5 h.", "phonopy, phonon spectrum and thermal properties from given force constants (11 atoms): 1 s on 4 vCPUs (AMD EPYC).", "phonopy, phonon density of states from given force constants (11 atoms): 2 s on 4 vCPUs (AMD EPYC).", "phonopy, phonon dispersion from given force constants (11 atoms): 2 s on 4 vCPUs (AMD EPYC).", "Together these used 40 vCPU-hours."]}}